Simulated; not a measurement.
{"material": "amorphous SiO₂/largely crystalline HfO₂ with an oxide layer of 50% Mo and 50% Pm", "family": "dipole layers between amorphous silica and largely crystalline hafnia", "design": {"dopant": "Mo", "codopant": "Pm", "share": 50}, "added_cations_1e14_per_cm2": {"Mo": 3.63, "Pm": 3.63}, "method": "Learned potentials made this structure. NEP89 quenched the two films, and PET-MAD relaxed them, and then, with every mass set to 25 u, melted the middle of the stack at 5000 K, held it at 3200 K for 4.5 ps, cooled it to 1400 K in 9 ps and then to 100 K, and relaxed it. r²SCAN in our DFT code at 500 eV (PAW, Γ point, dipole correction) then relaxed it for up to 12 steps, towards 0.12 eV/Å. Atoms tagged 0 stayed where the potentials put them, and those tagged 2 moved as one body. The undoped stacks' and crystalline oxides' values were calculated beforehand in our DFT code, with the same PAW files. A threshold shift is the vacuum step of a blank, which is the same stack with a layer of HfO₂, less this stack's. The learned potential is poor for open 4f shells, so it melted La in place of Pm, and only the DFT relaxation tells the two apart. There Pm is trivalent, with its 4f electrons held in the core, so their levels are left out of the gap.", "check_against_measurements": "This method missed its check: for six elements, differences between mean shifts were 0.32 V off, where 0.25 was allowed and predicting no change gives 0.44. That supports a large change's direction, and not its size. The other quantities are unchecked. No measured shift was compared for Mo. No measured shift was compared for Pm.", "limits": "There is no silicon channel, gate metal or fixed charge, and the layer was put at the interface by hand. The potentials have no explicit long-range electrostatics. PET-MAD's energies favour large dipoles more than r²SCAN's do, so it probably exaggerates differences between layers. The slab's free faces can set its gap. The melt's height is fixed by an assumed volume for each oxide, which the added thickness mostly repeats.", "note": "This is one small glass. Its step scatters from glass to glass by 0.6 to 1.2 V, depending on the layer, so only the mean of many is a prediction. A state's shares are as our DFT code divides it among the atoms, and another division would give other shares.", "caution": "Some of these results are doubtful; see the notes after them.", "zero_of_the_shifts": "The blank only adds HfO₂ to HfO₂, which should shift nothing, yet its vacuum step lies 0.26 ± 0.05 V from that of the stack with no layer, for an unknown cause. So the zero of these shifts is unsure by about that much, and those from the blank were mostly more negative than the measured ones.", "threshold_shift_of_all_cells_V": {"mean": -0.366, "standard_error": 0.074, "cells": 124, "mean_from_the_stack_with_no_layer": -0.095}, "r2SCAN": {"vacuum_step_hafnia_less_silica_eV": -1.855, "slab_gap_eV": 2.637, "highest_filled_state_shares": {"Si": 0.02, "O": 0.96, "Hf": 0.0, "Pm": 0.02, "Mo": 0.0}, "lowest_empty_state_shares": {"Si": 0.0, "O": 0.39, "Hf": 0.05, "Pm": 0.0, "Mo": 0.55}, "threshold_shift_V": 0.077, "largest_force_left_eV_per_angstrom": 0.116, "dopants": {"Mo": {"effective_coordination_number": 4.25, "oxygen_bond_angstrom": 1.807, "share_of_its_oxygens_on_Si": 0.06, "share_of_its_oxygens_on_Hf": 0.44}, "Pm": {"effective_coordination_number": 5.12, "oxygen_bond_angstrom": 2.347, "share_of_its_oxygens_on_Si": 0.33, "share_of_its_oxygens_on_Hf": 0.22}}, "Si_O_Si_bridges": 45, "oxygens_on_one_Si": 6, "O_O_bonds": 0}, "structure_from_the_learned_potentials": {"cell_angstrom": [10.5, 10.5, 30.0], "elements": "Si O O Si O O O O O O O O O O Si O O O O Si O Si O Si O O O Si O O Si O Si Si O O O O O Si O O Si Si Si Si Si O O O O O O Si Si O O O Si Si Si Si O O O O O O Si Si O O O O O Hf O O Hf Hf O O O Hf Hf O Hf O Hf O O Hf O O O O O O O O O O Hf Hf O Hf O Hf Hf Hf O O Hf O O O O O O O O Hf O O O O O O Hf O O Hf O Hf Hf O Hf O Hf Hf Hf O O O O O O O Pm Mo O O O Mo Pm Pm O Pm O Mo O O O O O Mo O O O O", "tags": "01100000110010110111111101010010011001101110101111100110110000110000011012222112121222122211122222122121112111112111221112112121122211112221212211111111111111111111111111", "positions_angstrom": [[5.218, 5.362, 7.947], [1.332, 6.168, 11.559], [8.427, 3.865, 9.265], [4.324, 3.213, 6.058], [1.137, 1.319, 5.874], [6.629, 0.207, 6.076], [0.399, 10.289, 8.028], [4.559, 6.758, 7.388], [0.575, 4.313, 9.481], [3.512, 1.311, 12.618], [2.836, 3.386, 5.416], [2.194, 7.564, 6.604], [0.881, 8.156, 9.854], [7.838, 1.337, 8.193], [1.055, 2.798, 9.214], [9.567, 6.226, 10.017], [4.456, 1.588, 6.187], [9.109, 9.327, 9.814], [5.709, 6.837, 11.786], [0.321, 0.149, 13.044], [5.347, 5.478, 9.537], [4.429, 9.791, 9.335], [3.638, 0.232, 10.343], [7.073, 2.808, 12.047], [0.028, 6.51, 5.455], [9.383, 10.372, 12.322], [10.154, 7.907, 7.609], [0.217, 7.041, 10.862], [5.563, 3.87, 5.182], [4.366, 4.037, 7.48], [2.597, 1.028, 11.26], [4.326, 9.26, 6.235], [7.028, 4.199, 5.884], [9.631, 4.932, 9.066], [9.81, 7.856, 11.941], [3.38, 8.829, 8.6], [7.637, 2.713, 6.092], [5.485, 8.855, 10.101], [4.978, 0.41, 14.648], [1.472, 2.885, 6.152], [3.738, 5.131, 11.64], [7.392, 8.837, 11.858], [5.867, 8.44, 11.604], [0.607, 7.782, 6.286], [2.53, 5.726, 12.586], [0.201, 0.11, 6.406], [8.91, 9.122, 11.438], [6.126, 1.563, 12.601], [0.716, 9.441, 14.076], [6.154, 4.093, 11.58], [4.986, 9.479, 12.583], [1.792, 2.91, 7.744], [9.182, 0.542, 6.095], [5.248, 5.374, 11.154], [8.538, 2.24, 9.381], [9.522, 5.233, 7.505], [7.798, 2.011, 10.8], [2.071, 2.282, 10.375], [10.381, 8.952, 8.841], [7.81, 1.194, 6.592], [5.103, 0.162, 6.628], [3.623, 8.076, 7.174], [10.154, 1.941, 9.32], [0.266, 1.594, 13.716], [5.194, 0.178, 8.236], [0.514, 9.245, 5.571], [6.644, 5.122, 7.179], [0.252, 3.848, 5.679], [9.777, 5.136, 5.918], [4.934, 0.591, 13.005], [7.843, 8.222, 17.394], [8.309, 4.967, 5.196], [0.182, 5.032, 21.121], [5.431, 8.492, 22.994], [5.432, 5.772, 22.809], [1.934, 7.027, 24.391], [1.933, 5.773, 22.809], [3.298, 9.464, 17.371], [8.836, 5.852, 20.688], [5.429, 1.772, 24.382], [7.201, 9.886, 21.122], [3.679, 0.478, 24.747], [3.615, 9.852, 21.156], [7.18, 9.609, 23.279], [0.181, 4.364, 23.297], [1.928, 3.247, 23.0], [3.454, 8.645, 19.39], [7.177, 2.919, 24.817], [8.928, 1.772, 24.385], [8.93, 3.25, 23.004], [5.562, 1.926, 19.169], [3.858, 3.214, 19.324], [7.224, 1.895, 21.035], [7.18, 8.173, 24.813], [1.924, 0.523, 22.796], [8.934, 5.778, 22.815], [8.927, 0.525, 22.796], [1.932, 8.494, 22.993], [0.152, 9.972, 21.127], [0.178, 2.918, 24.818], [5.429, 0.521, 22.795], [0.799, 1.575, 17.762], [3.68, 4.362, 23.289], [1.803, 0.903, 20.849], [2.251, 0.588, 15.566], [5.504, 5.934, 20.581], [3.682, 8.175, 24.812], [2.03, 5.733, 20.621], [7.3, 8.542, 19.42], [10.387, 3.398, 18.523], [1.354, 7.042, 15.701], [3.728, 4.572, 21.11], [5.431, 7.025, 24.392], [1.973, 4.059, 19.254], [9.252, 7.484, 19.648], [3.571, 1.869, 20.749], [7.177, 0.477, 24.752], [3.684, 5.73, 24.764], [6.218, 10.461, 17.226], [7.17, 4.567, 21.146], [7.997, 3.334, 13.237], [3.681, 9.61, 23.275], [5.439, 4.453, 19.171], [1.537, 7.618, 19.968], [7.182, 5.73, 24.769], [1.944, 10.188, 19.258], [8.932, 8.496, 23.001], [6.497, 5.075, 16.7], [8.951, 0.864, 20.627], [5.431, 3.246, 22.998], [0.189, 5.731, 24.772], [1.927, 1.772, 24.384], [8.739, 4.612, 19.096], [5.452, 0.544, 20.676], [0.112, 8.911, 19.256], [8.093, 6.625, 15.474], [0.182, 9.612, 23.277], [0.176, 0.477, 24.752], [8.934, 7.028, 24.398], [7.134, 3.213, 19.538], [7.18, 4.364, 23.294], [0.228, 2.056, 20.492], [3.678, 2.919, 24.813], [0.185, 8.174, 24.811], [1.972, 4.562, 13.536], [8.85, 9.988, 19.18], [7.122, 7.122, 20.921], [3.355, 1.82, 17.775], [3.033, 8.666, 14.786], [6.647, 6.851, 16.728], [8.74, 2.15, 18.913], [5.37, 9.411, 19.416], [10.157, 3.629, 16.532], [2.217, 0.506, 17.323], [9.616, 8.52, 15.627], [1.487, 2.949, 14.943], [6.096, 6.946, 18.618], [8.24, 4.195, 15.296], [1.393, 0.115, 11.785], [1.884, 6.023, 17.074], [3.132, 6.892, 17.984], [6.943, 2.318, 16.009], [7.966, 10.275, 15.102], [3.057, 7.047, 13.363], [2.626, 4.545, 16.509], [6.562, 0.627, 15.726], [3.867, 7.042, 20.571], [0.477, 5.712, 18.088], [0.506, 9.235, 17.329], [5.348, 7.584, 15.829]]}, "structure_after_r2SCAN": {"cell_angstrom": [10.5, 10.5, 30.0], "elements": "Si O O Si O O O O O O O O O O Si O O O O Si O Si O Si O O O Si O O Si O Si Si O O O O O Si O O Si Si Si Si Si O O O O O O Si Si O O O Si Si Si Si O O O O O O Si Si O O O O O Hf O O Hf Hf O O O Hf Hf O Hf O Hf O O Hf O O O O O O O O O O Hf Hf O Hf O Hf Hf Hf O O Hf O O O O O O O O Hf O O O O O O Hf O O Hf O Hf Hf O Hf O Hf Hf Hf O O O O O O O Pm Mo O O O Mo Pm Pm O Pm O Mo O O O O O Mo O O O O", "tags": "01100000110010110111111101010010011001101110101111100110110000110000011012222112121222122211122222122121112111112111221112112121122211112221212211111111111111111111111111", "positions_angstrom": [[5.218, 5.362, 7.947], [1.292, 6.159, 11.539], [8.434, 3.864, 9.268], [4.324, 3.213, 6.058], [1.137, 1.319, 5.874], [6.629, 0.207, 6.076], [0.399, 10.289, 8.028], [4.559, 6.758, 7.388], [0.577, 4.326, 9.479], [3.544, 1.305, 12.592], [2.836, 3.386, 5.416], [2.194, 7.564, 6.604], [0.871, 8.168, 9.866], [7.838, 1.337, 8.193], [1.063, 2.814, 9.214], [9.545, 6.237, 10.006], [4.456, 1.588, 6.187], [9.08, 9.3, 9.783], [5.722, 6.82, 11.794], [0.356, 0.192, 12.908], [5.342, 5.498, 9.53], [4.442, 9.781, 9.328], [3.698, 0.268, 10.319], [7.072, 2.817, 11.975], [0.028, 6.51, 5.455], [9.4, 10.389, 12.237], [10.154, 7.907, 7.609], [0.192, 7.047, 10.854], [5.563, 3.87, 5.182], [4.366, 4.037, 7.48], [2.639, 1.047, 11.221], [4.326, 9.26, 6.235], [7.028, 4.199, 5.884], [9.63, 4.936, 9.065], [9.778, 7.855, 11.939], [3.38, 8.829, 8.6], [7.637, 2.713, 6.092], [5.481, 8.832, 10.101], [5.078, 0.419, 14.633], [1.472, 2.885, 6.152], [3.711, 5.152, 11.62], [7.378, 8.854, 11.862], [5.858, 8.426, 11.606], [0.607, 7.782, 6.286], [2.515, 5.777, 12.561], [0.201, 0.11, 6.406], [8.889, 9.122, 11.406], [6.166, 1.571, 12.594], [0.755, 9.503, 13.961], [6.092, 4.057, 11.529], [4.976, 9.486, 12.576], [1.792, 2.91, 7.744], [9.182, 0.542, 6.095], [5.223, 5.374, 11.141], [8.551, 2.239, 9.363], [9.522, 5.233, 7.505], [7.782, 1.985, 10.758], [2.098, 2.313, 10.366], [10.381, 8.952, 8.841], [7.81, 1.194, 6.592], [5.103, 0.162, 6.628], [3.623, 8.076, 7.174], [10.167, 1.948, 9.316], [0.318, 1.66, 13.504], [5.194, 0.178, 8.236], [0.514, 9.245, 5.571], [6.644, 5.122, 7.179], [0.252, 3.848, 5.679], [9.777, 5.136, 5.918], [4.968, 0.606, 12.991], [7.918, 8.306, 17.044], [8.309, 4.967, 5.196], [0.093, 5.319, 20.742], [5.334, 8.818, 22.601], [5.336, 6.099, 22.417], [1.838, 7.354, 23.998], [1.837, 6.1, 22.417], [3.103, 9.458, 17.044], [8.74, 6.132, 20.294], [5.332, 2.098, 23.99], [7.12, 10.193, 20.718], [3.583, 0.805, 24.355], [3.499, 10.188, 20.785], [7.084, 9.936, 22.887], [0.085, 4.691, 22.904], [1.832, 3.573, 22.608], [3.352, 8.888, 19.101], [7.081, 3.245, 24.424], [8.831, 2.098, 23.992], [8.834, 3.576, 22.611], [5.474, 2.197, 18.743], [3.756, 3.463, 18.888], [7.102, 2.197, 20.643], [7.083, 8.5, 24.42], [1.828, 0.85, 22.403], [8.838, 6.104, 22.423], [8.831, 0.851, 22.404], [1.836, 8.82, 22.6], [0.053, 10.287, 20.761], [0.082, 3.245, 24.426], [5.333, 0.847, 22.402], [0.679, 1.818, 17.24], [3.584, 4.688, 22.897], [1.75, 1.221, 20.455], [2.332, 0.757, 15.248], [5.387, 6.226, 20.192], [3.586, 8.502, 24.419], [1.948, 6.011, 20.21], [7.2, 8.843, 18.98], [10.288, 3.615, 18.18], [1.51, 7.234, 15.627], [3.63, 4.872, 20.701], [5.335, 7.352, 23.999], [1.838, 4.203, 18.922], [9.188, 7.771, 19.318], [3.516, 2.19, 20.393], [7.081, 0.804, 24.359], [3.588, 6.057, 24.372], [6.53, 10.557, 17.154], [7.059, 4.87, 20.758], [8.034, 3.414, 13.09], [3.585, 9.936, 22.883], [5.329, 4.732, 18.787], [1.438, 7.9, 19.628], [7.085, 6.057, 24.377], [1.836, 10.423, 18.939], [8.835, 8.823, 22.609], [6.444, 5.263, 16.376], [8.831, 1.147, 20.234], [5.335, 3.572, 22.605], [0.092, 6.057, 24.38], [1.831, 2.098, 23.991], [8.637, 4.874, 18.716], [5.351, 0.848, 20.276], [0.019, 9.206, 18.939], [8.108, 6.751, 15.121], [0.086, 9.938, 22.885], [0.08, 0.803, 24.36], [8.837, 7.355, 24.005], [7.024, 3.506, 19.138], [7.084, 4.69, 22.902], [0.137, 2.317, 20.047], [3.582, 3.246, 24.42], [0.089, 8.501, 24.419], [1.948, 4.647, 13.542], [8.77, 10.264, 18.801], [7.014, 7.413, 20.475], [3.188, 1.837, 17.604], [3.062, 8.793, 14.613], [6.632, 7.036, 16.362], [8.625, 2.408, 18.534], [5.246, 9.672, 19.095], [10.066, 3.888, 16.16], [2.04, 0.6, 16.973], [9.647, 8.574, 15.354], [1.33, 3.025, 14.834], [5.972, 7.249, 18.176], [8.154, 4.38, 15.045], [1.437, 0.092, 11.669], [1.898, 6.039, 16.894], [3.073, 6.753, 18.022], [7.074, 2.401, 15.791], [8.082, 10.32, 14.911], [3.048, 7.127, 13.259], [2.622, 4.535, 16.336], [6.723, 0.694, 15.595], [3.793, 7.384, 20.376], [0.381, 5.853, 17.783], [0.405, 9.572, 16.994], [5.356, 7.804, 15.447]]}, "notes_on_the_results": {"known_limit": "Where our DFT code holds a lanthanide's 4f shell in the core, it uses pslibrary's PAW files with an added f projector. That projector was set by agreement with VASP, so a repeat in VASP isn't wholly independent. "}, "run_times": ["melt and quench of 2 cells with the learned potential PET-MAD, 64 runs (170 atoms): 2,472 to 7,018 s each on 4 vCPUs (AMD EPYC, Intel Xeon).", "r²SCAN relaxation in our DFT code, 126 runs (170 atoms): 130 to 1,284 s each on 16 vCPUs (AMD EPYC, Intel Xeon).", "HSE06 single point in our DFT code, 4 runs (170 atoms): 498 to 1,972 s each on 16 vCPUs (AMD EPYC, Intel Xeon)."]}